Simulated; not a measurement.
{"formula": "MgMn4S8", "space_group": "R-3m", "property": "magnetocrystalline anisotropy and orbital moments", "method": {"name": "r²SCAN with spin–orbit coupling, in the projected form, by second variation, summed by tetrahedra, without the spins' canting", "program": "dft", "known_error": "On 20 ferromagnetic metals in our tests, given their measured structures and orders, it had the measured easy direction for 16 and the anisotropy constant within a factor of two for 10, but another order can reverse its sign. r²SCAN has no unique form for spins that can tilt. On 60 random magnets with small cells, in the DFT code but with smearing, older PAW data and coarser k-meshes, the spin–orbit part in its multicollinear form, which we trust less, differed from the projected form's by a median of 21%, and had the other sign for 6."}, "notes": ["The anisotropy field is 2K/M, the magnetic hardness is √(K/μ₀M²), and the bound on the energy product is for a coercivity as large as that field.", "The anisotropy is for 0 K, and includes the dipolar energy. We haven't tested the orbital moments against measurements.", "The remaining notes are on the crystal's structure and ground state.", "Without a U, r²SCAN can turn an insulating sulfide or selenide with moments into a metal, as r²SCAN did GaV₄S₈ in our tests, though most such metals had no gap in HSE06 either.", "r²SCAN can give a metal moments that are too large, or that the real one lacks, and can choose the wrong order."], "caution": "The crystal's structure or ground state is in some doubt; see the notes after the results.", "structure": {"cell": {"a": 6.914, "c": 18.145}, "sites": [["Mg", "3a", 0, 0, 0], ["Mn", "3b", 0, 0, 0.5], ["Mn", "9d", 0.5, 0, 0.5], ["S", "6c", 0, 0, 0.2376], ["S", "18h", 0.1597, 0.8403, 0.0933]], "relaxed_in": "r²SCAN", "starting_structure": "a calculated one from the Materials Project"}, "values": {"anisotropy_constant_MJ_per_m3": 0.098, "anisotropy_energy_meV_per_magnetic_atom": 0.038, "easy_axis": "c", "direction_is_clear_of_the_k_point_error": true, "anisotropy_field_T": 1.2, "magnetic_hardness_parameter": 1.74, "bound_on_the_energy_product_kJ_per_m3": 8, "spin_magnetisation_T": 0.2, "orbital_moments_μB": {"spins along c": {"Mn1": 0.004, "Mn2": 0.003}, "spins along a": {"Mn1": 0.003, "Mn2": 0.003}}}, "ground_state": {"method": "r²SCAN", "program": "dft", "energy_above_hull_meV_per_atom": 32, "magnetic_order": "ferrimagnetic", "kind_of_order_is_decided_in_this_method": false}, "notes_on_the_results": {"notes": ["In the calculated order, spins are opposed in all of the Mn1–Mn2 pairs at 3.46 Å and in none of the Mn2–Mn2 pairs at 3.46 Å. An element's sites are numbered as they come in the structure. The real crystal's pattern can be another.", "Spin–orbit coupling is added to the collinear state by second variation. In r²SCAN the spin moments within atomic spheres are Mn1 −4.08, Mn2 3.05, S1 −0.12, S2 −0.09 μB.", "The easy axis is c. Spins at right angles to it, along a, cost 0.0383 meV per magnetic atom more, so K = 0.098 MJ/m³, to within about 0.008 from the k-points and how they are summed.", "In meV per magnetic atom, the energy along a less that along c is made of +0.0233 from spin–orbit coupling in second variation with smearing, +0.0059 from removing the smearing and +0.0091 from the dipolar fields between the atoms (without a sample's shape). Half the change in each element's spin–orbit energy is Mg −0.0001, Mn +0.0015, S +0.0217. That splits what two elements cause together equally between them, and would add up to the first part if second order were exact.", "Orbital moments are means over a site's atoms, projected on orthogonalised (Löwdin) atomic orbitals, in second variation, and positive where parallel to the atom's spin.", "The dipolar part is summed over the spin density of the run without spin–orbit coupling. It leaves out each atom's field on itself, taking an atom to be all the points that lie nearest to it. With touching spheres as the atoms, it would be +0.0099 meV per magnetic atom, in place of +0.0091.", "In its projected form, r²SCAN sees the spin density only along the direction that is being tested, so a tilt of the spins away from that direction has no exchange field. Symmetry lets the spins cant when they lie along some of these directions. The projected form leaves out the energy of that canting, which can exceed the whole anisotropy, and reverse its sign.", "The finest k-mesh has 1,568 points. The directions' energies are summed on it by tetrahedra, which have no smearing but converge more slowly with the k-mesh. The density, the spin and orbital moments and the elements' shares have a Gaussian smearing of 0.1 eV. The PAW data and the cutoff, of 528 eV, are the defaults of the DFT code.", "The remaining notes are on the crystal's structure and ground state.", "The magnetic order is undecided, since the lowest states are too close to rank with confidence.", "The Mn ions lie on a symmetry axis and, by a rough count from the net moment, may have their d level partly filled, and no run started from a Jahn–Teller distortion that alternates from ion to ion. So r²SCAN could have missed a gap that needs such a distortion, or an order of the orbitals or charges."]}, "run_times": {"this_property": ["r²SCAN single point (13 atoms, 196 k-points, spin-polarised): 23 s on 4 vCPUs (Intel Xeon).", "NumPy and SciPy, dipolar sum over the spin density: 11 s on 4 vCPUs (Intel Xeon).", "r²SCAN single point with force-theorem magnetic anisotropy, continued from the converged state (13 atoms, 196 k-points, 1,568-point k-mesh for the non-self-consistent bands, spin-polarised): 3.2 min on 4 vCPUs (Intel Xeon).", "Together these used 15 vCPU-minutes."]}}